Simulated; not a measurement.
{"formula": "Fe2CoGa", "space_group": "F-43m", "property": "surface energy and work function", "of": {"face": "(1 1 0)", "termination": "Fe2CoGa, with Fe2CoGa at 2.03 Å beneath it as cut"}, "method": {"name": "r²SCAN on a slab", "program": "dft", "known_error": "In our r²SCAN tests on four faces of Fe and Ni, work functions were 0.25 to 1.0 eV too low, and Fe's mean surface energy matched measurement; other magnets' are untested."}, "notes": ["The slab was started in the crystal's magnetic order, and no other was tried at the face.", "The surface stress is rough: in our test on one face of a metal, it went from 0.8 to 1.9 N/m with the mesh and the thickness.", "The moments are sizes, for each element's outermost atoms, however deep those lie. Each is within a sphere whose radius is about 0.4 of its atom's shortest bond, so a change in that bond at the face changes the value by that alone.", "The cut breaks 25.9 Fe–Co (2.48 to 2.86 Å), 25.9 Fe–Ga (2.48 to 2.86 Å), 8.6 Co–Ga (2.48 Å) and 8.6 Fe–Fe (2.48 Å) bonds per nm², for the two new faces together.", "The slab is bare and stoichiometric. A learned potential (PET-OMat) chose its cut and starting positions, from which r²SCAN relaxed it. A reconstruction may have been missed, and no other thickness was tried.", "The remaining notes are on the crystal's structure and ground state.", "r²SCAN puts the magnetic metals Cr, Fe and Co too low in energy beside many of their compounds, so one that has been made can seem unstable, most of all where that element is among its competing phases.", "r²SCAN can give a metal moments that are too large, or that the real one lacks, and can choose the wrong order."], "values": {"surface_energy_J_per_m2": 1.95, "work_function_eV": 4.66, "tensile_surface_stress_averaged_over_directions_N_per_m": 2.2, "outer_atoms_move_out_from_slab_middle_A": {"Ga": 0.17, "Fe": {"least": -0.11, "greatest": 0.1}, "Co": -0.09}, "moment_within_spheres_of_topmost_atoms_μB": {"Fe": 2.94, "Co": 1.7}, "their_moment_within_spheres_in_the_crystal_μB": {"Fe": 2.65, "Co": 1.54}}, "structure": {"cell": {"a": 5.728}, "sites": [["Fe", "4a", 0, 0, 0], ["Fe", "4c", 0.25, 0.25, 0.25], ["Co", "4b", 0.5, 0.5, 0.5], ["Ga", "4d", 0.75, 0.75, 0.75]], "relaxed_in": "r²SCAN", "starting_structure": "a calculated one from the Materials Project", "slab": {"atoms": 24, "thickness_A": 12.2, "surface_cell": {"a": 4.05, "b": 5.73, "gamma": 90.0}}}, "ground_state": {"method": "r²SCAN", "program": "dft", "energy_above_hull_meV_per_atom": 69, "magnetic_order": "ferromagnetic"}, "run_times": {"this_property": ["The learned potential PET-OMat, first guess at the structure, which DFT may not use (4 atoms): 8 s on 4 vCPUs (Intel Xeon).", "The learned potential PET-OMat, screening and relaxations of candidate slabs, 3 runs (at most 96 atoms): from 29 s (1 face) to 72 s (7 faces) on 16 vCPUs, summing to 2.2 min.", "r²SCAN relaxation in a fixed cell (24 atoms, 63 k-points, spin-polarised, cell with vacuum, 5 steps): 1.8 min on 16 vCPUs (Intel Xeon).", "r²SCAN single point (24 atoms, 140 k-points, spin-polarised, cell with vacuum): 3.0 min on 16 vCPUs (Intel Xeon).", "r²SCAN single point (4 atoms, 4,480 k-points, spin-polarised): 5.9 min on 4 vCPUs (AMD EPYC 7R43).", "r²SCAN single point (8 atoms, 2,240 k-points, spin-polarised): 7 s on one H100 GPU.", "r²SCAN relaxation in a fixed cell, 5 runs (spin-polarised, cell with vacuum): from 54 s (16 atoms, 81 k-points, 5 steps) to 7.0 min (32 atoms, 54 k-points, 6 steps) on 16 vCPUs, summing to 14 min.", "r²SCAN single point, 7 runs (spin-polarised): from 44 s (16 atoms, 196 k-points, cell with vacuum) to 6.4 min (32 atoms, 98 k-points, cell with vacuum) on 16 vCPUs, summing to 15 min.", "r²SCAN single point, 2 runs (4 atoms, spin-polarised): 3.2 min (3,920 k-points) and 3.7 min (4,508 k-points) on 4 vCPUs (Intel Xeon).", "Together these used 10 vCPU-hours and 7 s of an H100.", "These runs were for 6 cuts of its faces together."]}}